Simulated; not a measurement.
{"formula": "CrPd3Pt12", "space_group": "P4/mmm", "property": "electric field gradients and quadrupole couplings", "method": {"name": "r²SCAN", "program": "dft", "known_error": "In our tests on 74 crystals, none a known magnet or with a U, 83 quadrupole couplings lay typically 10% from the measured ones, but small ones can be far off, and in four salts with nearly degenerate d orbitals Fe's Mössbauer splittings were mostly 1.6 to 3 times too large."}, "notes": ["Spin–orbit coupling is left out, which can move the gradients at and beside Pt. In our tests it moved some heavy elements' by next to nothing, and Bi's in Bi₂Se₃ by over half.", "The gradients are those of the magnetic state, whose order, uneven filling of the orbitals or slight distortion can give a site a gradient or an asymmetry that the structure's symmetry forbids.", "The remaining notes are on the crystal's structure and ground state.", "r²SCAN puts the magnetic metals Cr, Fe and Co too low in energy beside many of their compounds, so one that has been made can seem unstable, most of all where that element is among its competing phases.", "r²SCAN can give a metal moments that are too large, or that the real one lacks, and can choose the wrong order."], "caution": "Some of these results are doubtful; see the notes after them.", "structure": {"cell": {"a": 3.916, "c": 15.724}, "sites": [["Cr", "1a", 0, 0, 0], ["Pd", "1b", 0, 0, 0.5], ["Pd", "2g", 0, 0, 0.2485], ["Pt", "1c", 0.5, 0.5, 0], ["Pt", "1d", 0.5, 0.5, 0.5], ["Pt", "2h", 0.5, 0.5, 0.2481], ["Pt", "4i", 0, 0.5, 0.1212], ["Pt", "4i", 0, 0.5, 0.3745]], "relaxed_in": "r²SCAN", "starting_structure": "a calculated one from the Alexandria database"}, "values": {"sites": null}, "ground_state": {"method": "r²SCAN", "program": "dft", "energy_above_hull_meV_per_atom": 3, "magnetic_order": "antiferromagnetic"}, "notes_on_the_results": {"notes": ["The gradients are for atoms at rest. Vzz is the tensor's principal value of largest size, in 10²¹ V/m², and η its asymmetry. A site's number counts its element's sites in the structure's order. None is given as a value, since a gradient at Pt didn't settle.", "At Pt1, Vzz = −5.45 along c and η = 0. A coarser mesh of k-points changes it by 7%.", "At Pt2, Vzz = +1.42 along c and η = 0. A coarser mesh of k-points changes it by 20%.", "The gradient at Pt3 didn't settle, since its Vzz of about −0.03 changes by 0.19 on a coarser mesh of k-points.", "At Pt4, Vzz = −2.31 at right angles to c and η = 0.24. A coarser mesh of k-points changes it by 6%.", "The gradient at Pt5 didn't settle, since its Vzz of about +1.31 changes by 0.34 on a coarser mesh of k-points.", "By Löwdin's projections, Pt1's d orbitals hold 8.93 electrons, and dxy + dx²−y² − (dxz + dyz)/2 − dz² is +0.08, with z along the axis of Vzz; Pt2's d orbitals hold 8.94 electrons, and dxy + dx²−y² − (dxz + dyz)/2 − dz² is +0.06, with z along the axis of Vzz; Pt4's d orbitals hold 8.95 electrons, and dxy + dx²−y² − (dxz + dyz)/2 − dz² is +0.07, with z along the axis of Vzz. These counts move charge from anions to cations, so they compare only between sites with like neighbours, and to about 0.03 electron. A positive imbalance makes Vzz more positive, but uneven p orbitals, which aren't counted, often outweigh it.", "Vzz at other sites: Cr +1.28, Pd1 −0.27, Pd2 −1.67. Vzz at Pd1 is unsure, since it changes much with the k-points.", "At another element's site that isn't called unsure, a coarser mesh of k-points may change the gradient by up to a quarter, or by 0.04 × 10²¹ V/m² where it is small."]}, "run_times": {"this_property": ["r²SCAN single point with electric field gradients, 2 runs (32 atoms, spin-polarised, 800 eV cutoff): 94 s (128 k-points) and 2.7 min (200 k-points) on 16 vCPUs (AMD EPYC).", "r²SCAN single point (32 atoms, 432 k-points, spin-polarised): 5.8 min on 16 vCPUs (AMD EPYC).", "Together these used 2.7 vCPU-hours."]}}